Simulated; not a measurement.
{"formula": "NaCaBrCl2", "space_group": "P2_1/m", "property": "effective masses", "method": {"name": "r²SCAN+rVV10 without spin–orbit coupling or phonons, as the bare bands' conductivity masses, averaged over each edge's carriers at 300 K", "program": "The DFT code and BoltzTraP2 26.3.1", "known_error": "We have no test on bands as narrow as its holes', whose masses depend strongly on the functional, and whose real carriers often hop as small polarons, while in our tests the electrons' masses of 12 semiconductors were 8% off HSE06's."}, "notes": ["A carrier's mass is the harmonic mean over directions.", "The distance to the next band is the least at one k-point, among the states within 0.1 eV of the edge.", "Coordinates of k are in the reciprocal axes of the conventional cell.", "The remaining notes are on the crystal's structure and ground state.", "The gap of a halide in r²SCAN+rVV10 is typically 25 to 35% too narrow, by our tests."], "values": {"electron_mass_mₑ": 0.45, "electron_masses_by_direction_mₑ": {"at 6° from [10−1]": 0.42, "along b": 0.46, "at 15° from [101]": 0.48}, "electron_density_of_states_mass_mₑ": 0.44, "effective_density_of_conduction_states_at_300_K_per_cm3": 7.4e+18, "conduction_bottom_at": "Γ", "distance_to_the_next_conduction_band_eV": 0.52, "hole_mass_mₑ": 6.0, "hole_masses_by_direction_mₑ": {"at 15° from a": 4.6, "along b": 5.1, "at 15° from the normal to the ab plane": 12}, "hole_density_of_states_mass_mₑ": 7.8, "effective_density_of_valence_states_at_300_K_per_cm3": 5.5e+20, "valence_top_at": "near k = (0.32, 0, −0.44)", "distance_to_the_next_valence_band_eV": 0.0}, "structure": {"cell": {"a": 7.404, "b": 4.471, "c": 8.622, "beta": 93.86}, "sites": [["Na", "2e", 0.1971, 0.25, 0.441], ["Ca", "2e", 0.732, 0.25, 0.0814], ["Br", "2e", 0.1403, 0.25, 0.118], ["Cl", "2e", 0.4667, 0.25, 0.8338], ["Cl", "2e", 0.8097, 0.25, 0.4017]], "relaxed_in": "r²SCAN+rVV10", "starting_structure": "a calculated one from the Alexandria database"}, "ground_state": {"method": "r²SCAN+rVV10", "program": "dft", "energy_above_hull_meV_per_atom": 85, "magnetic_order": "none"}, "run_times": {"this_property": ["r²SCAN+rVV10 single point with band energies, 6 runs (10 atoms, 36 k-points): from 5 s (bands at 63 k-points) to 17 s (bands at 320 k-points) on 16 vCPUs, summing to 68 s.", "r²SCAN+rVV10 single point with band energies (10 atoms, 36 k-points, bands at 1 k-point): 7 s on 4 vCPUs (Intel Xeon).", "BoltzTraP2, band interpolation and Boltzmann transport (10 atoms, 6 bands, 642 irreducible k-points): 35 s on 4 vCPUs (AMD EPYC).", "Together these used 21 vCPU-minutes."]}}